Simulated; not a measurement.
{"material": "amorphous In₆₅Si₂₃Ga₁₂ oxide", "family": "amorphous oxide semiconductors", "design": {"base": "In", "second": "Ga", "second_percent": 12, "third": "Si", "third_percent": 23, "fourth": null, "fourth_percent": 0}, "nominal_atomic_percent": {"Ga": 4.59, "In": 24.86, "O": 61.76, "Si": 8.8}, "method": "One cell of this glass, which learned potentials quenched from the melt and DFT then relaxed. One cell's values scatter about the glass's. Springs kept the hot anions from pairing. So fast a quench leaves more disorder than a real glass has, and the composition may really crystallise or unmix. VASP then calculated the cells in r²SCAN+rVV10 at one k-point, without spin. A cell counts as relaxed if no force is over 0.15 eV/Å. A learned potential proposes how the ions follow a strain or a field, and directions in which it slides are pinned. That can leave one cell's modulus a fifth too high. The moduli are Voigt's averages, an upper bound. Neighbours are counted within 1.32 times the cation's usual distance to its three nearest anions, and their means are over the cations. The mean bond length averages each kind of bond's median. The formation energy is from the elements' crystals and molecules, whose runs had their own cutoff and k-meshes, with no correction. The electrons' responses are plain r²SCAN's. The spectrum is of independent electrons on a finer mesh, with the empty bands raised by HSE06's shift. Tauc's line is fitted where α is 30,000 to 200,000 per cm, and no gap is given where it ends well below the cells' lowest transitions. The index is at 633 nm, from ε∞ in a finite field, with that spectrum's dispersion.", "check_against_measurements": {"summary": "Against measurements on dense films and bulk glasses of oxides and oxynitrides, this method's mean error, and its root-mean-square error in a change, were: density 1% low and 5% (45 cases); Young's modulus 18% low and 21% (29 cases); index 1% high and 3% (34 cases); dielectric constant κ 3% low and 37% (76 cases); Tauc gap 13% low and 23% (31 cases, and 1 with no value). Over amorphous materials of all sorts, they were 1% high and 2% for 50 bond lengths, and 1% high and 13% for 53 coordination numbers. No formation energy or thermal conductivity was compared.", "properties": {"density": {"bar": "met", "least_change_taken_as_resolved": "12%"}, "Young's modulus": {"bar": "missed, with an error in a change of 21% (23% among films), against a bar of 11% and 64% for predicting no change", "least_change_taken_as_resolved": "26%"}, "refractive index": {"bar": "missed, with an error in a change of 4.1% among films, against a bar of 3.5% and 19% for predicting no change", "least_change_taken_as_resolved": "7%"}, "dielectric constant κ": {"bar": "missed, with an error in a change of 37% (45% among films), against a bar of 15% and 90% for predicting no change", "least_change_taken_as_resolved": "57%"}, "mean bond length": {"bar": "missed, with an error in a change of 2.7% among films, against a bar of 2% and 22% for predicting no change", "least_change_taken_as_resolved": "4%"}, "mean coordination number": {"bar": "missed, with an error in a change of 13% (15% among films), against a bar of 10% and 69% for predicting no change", "least_change_taken_as_resolved": "17%"}}}, "atoms_in_the_cell": {"Ga": 4, "In": 26, "O": 63, "Si": 9}, "density_g_per_cm3": 5.719, "youngs_modulus_gpa": 96.256, "mean_coordination": 5.051, "mean_bond_length_angstrom": 2.028, "formation_energy_ev_per_atom": -2.114, "bulk_modulus_gpa": 97.936, "shear_modulus_gpa": 36.019, "failures": [], "structure_from_the_learned_potential": {"cubic_cell_side_angstrom": 10.962, "positions_angstrom": {"Ga": [[10.306, 1.091, 4.685], [4.365, 0.033, 10.595], [0.443, 8.063, 8.533], [8.577, 8.379, 10.157]], "In": [[4.356, 0.872, 5.071], [7.734, 0.27, 9.74], [8.935, 7.931, 5.768], [8.79, 2.891, 0.853], [3.352, 4.883, 0.133], [1.211, 9.465, 4.062], [0.816, 3.834, 2.887], [5.71, 2.534, 0.969], [1.071, 4.758, 8.425], [3.741, 7.964, 10.15], [7.089, 2.481, 3.906], [4.016, 8.167, 5.114], [6.58, 5.784, 3.56], [9.232, 10.4, 1.855], [1.717, 2.748, 6.091], [2.343, 6.917, 2.18], [9.253, 4.11, 5.663], [1.088, 6.374, 5.467], [2.946, 10.376, 7.519], [9.762, 6.474, 3.158], [10.056, 2.438, 8.82], [6.03, 9.044, 7.546], [8.334, 5.695, 8.391], [6.158, 8.868, 1.696], [3.936, 4.318, 3.987], [10.613, 5.68, 0.109]], "O": [[10.281, 9.136, 0.46], [7.485, 1.755, 1.954], [8.886, 6.275, 1.217], [0.71, 2.268, 10.133], [10.426, 3.908, 1.346], [3.405, 1.014, 9.292], [2.691, 3.416, 8.201], [5.439, 8.982, 3.767], [4.289, 3.254, 10.393], [4.526, 9.397, 0.588], [5.604, 3.782, 2.741], [0.081, 0.33, 6.202], [7.159, 4.372, 0.461], [5.063, 4.884, 7.024], [1.197, 6.667, 7.55], [10.757, 5.033, 4.372], [1.39, 10.798, 0.148], [7.633, 9.393, 8.807], [10.453, 10.63, 3.538], [4.347, 9.573, 8.958], [1.582, 8.271, 10.243], [2.969, 1.239, 6.505], [8.336, 2.216, 9.911], [7.471, 6.758, 10.149], [2.795, 10.856, 3.462], [6.673, 6.877, 7.667], [1.562, 5.406, 10.28], [10.927, 3.41, 7.124], [2.268, 9.22, 5.861], [8.049, 7.174, 4.034], [2.34, 4.589, 5.353], [4.778, 10.107, 6.261], [8.041, 4.386, 3.936], [0.99, 9.933, 8.324], [9.347, 6.032, 6.613], [6.251, 0.505, 4.319], [10.028, 8.93, 7.256], [8.828, 2.068, 5.092], [9.644, 0.394, 8.43], [7.355, 9.367, 5.74], [4.365, 7.532, 7.047], [5.964, 0.926, 10.522], [0.644, 2.342, 4.335], [7.669, 9.73, 3.03], [5.265, 2.525, 8.07], [4.076, 1.099, 1.354], [4.778, 6.195, 4.338], [5.625, 2.879, 5.488], [9.903, 4.591, 9.338], [10.117, 1.079, 0.922], [4.465, 6.194, 9.258], [7.522, 3.889, 7.241], [3.828, 6.732, 0.849], [3.451, 2.261, 3.678], [0.435, 6.301, 1.931], [6.407, 6.756, 1.625], [9.956, 7.312, 9.479], [2.348, 7.399, 4.123], [1.598, 1.839, 1.745], [10.716, 7.869, 4.587], [2.658, 4.649, 2.243], [7.783, 9.606, 0.41], [1.537, 8.88, 1.908]], "Si": [[2.94, 1.204, 2.521], [0.707, 1.292, 0.433], [5.123, 6.3, 7.77], [10.607, 10.444, 7.487], [5.943, 3.517, 6.966], [3.859, 2.54, 8.93], [7.409, 5.961, 0.612], [6.7, 9.899, 4.335], [0.943, 9.255, 0.452]]}}, "structure_relaxed_by_dft": {"cubic_cell_side_angstrom": 10.953, "positions_angstrom": {"Ga": [[10.279, 1.085, 4.685], [4.361, 0.022, 10.577], [0.452, 8.053, 8.533], [8.578, 8.372, 10.163]], "In": [[4.335, 0.849, 5.05], [7.732, 0.272, 9.733], [8.923, 7.923, 5.775], [8.782, 2.896, 0.839], [3.368, 4.879, 0.14], [1.2, 9.457, 4.069], [0.815, 3.843, 2.879], [5.709, 2.523, 0.955], [1.079, 4.74, 8.422], [3.739, 7.958, 10.15], [7.083, 2.475, 3.894], [4.008, 8.152, 5.121], [6.575, 5.768, 3.552], [9.199, 10.417, 1.847], [1.707, 2.735, 6.072], [2.342, 6.906, 2.194], [9.249, 4.105, 5.653], [1.073, 6.366, 5.473], [2.95, 10.378, 7.522], [9.747, 6.481, 3.155], [10.027, 2.441, 8.794], [6.038, 9.045, 7.548], [8.349, 5.703, 8.389], [6.143, 8.855, 1.703], [3.938, 4.308, 3.993], [10.613, 5.677, 0.109]], "O": [[10.254, 9.14, 0.438], [7.495, 1.73, 1.947], [8.876, 6.294, 1.208], [0.712, 2.256, 10.087], [10.414, 3.91, 1.342], [3.395, 1.012, 9.274], [2.702, 3.416, 8.174], [5.431, 8.973, 3.776], [4.299, 3.255, 10.367], [4.504, 9.39, 0.61], [5.596, 3.767, 2.728], [0.096, 0.328, 6.194], [7.153, 4.37, 0.461], [5.071, 4.876, 7.04], [1.211, 6.655, 7.552], [10.741, 5.035, 4.367], [1.393, 10.783, 0.15], [7.646, 9.386, 8.799], [10.436, 10.626, 3.522], [4.352, 9.566, 8.964], [1.576, 8.255, 10.24], [2.971, 1.243, 6.495], [8.308, 2.224, 9.891], [7.454, 6.76, 10.136], [2.776, 10.845, 3.446], [6.685, 6.878, 7.648], [1.574, 5.389, 10.277], [10.914, 3.406, 7.107], [2.275, 9.229, 5.862], [8.029, 7.16, 4.05], [2.332, 4.584, 5.347], [4.787, 10.107, 6.268], [8.046, 4.372, 3.918], [0.997, 9.932, 8.326], [9.362, 6.026, 6.61], [6.239, 0.509, 4.306], [10.032, 8.916, 7.254], [8.797, 2.052, 5.115], [9.633, 0.395, 8.419], [7.359, 9.374, 5.745], [4.361, 7.526, 7.056], [5.96, 0.92, 10.505], [0.616, 2.347, 4.32], [7.669, 9.712, 3.038], [5.272, 2.499, 8.047], [4.067, 1.107, 1.344], [4.778, 6.188, 4.349], [5.619, 2.9, 5.469], [9.898, 4.578, 9.337], [10.102, 1.082, 0.892], [4.496, 6.195, 9.272], [7.531, 3.888, 7.23], [3.826, 6.734, 0.857], [3.425, 2.261, 3.677], [0.435, 6.286, 1.937], [6.392, 6.748, 1.629], [9.949, 7.286, 9.47], [2.335, 7.395, 4.135], [1.588, 1.85, 1.726], [10.697, 7.873, 4.586], [2.666, 4.646, 2.242], [7.754, 9.601, 0.416], [1.507, 8.861, 1.916]], "Si": [[2.925, 1.209, 2.505], [0.707, 1.292, 0.41], [5.134, 6.298, 7.775], [10.606, 10.434, 7.485], [5.949, 3.511, 6.957], [3.864, 2.535, 8.908], [7.396, 5.962, 0.608], [6.697, 9.892, 4.337], [0.931, 9.244, 0.455]]}}, "run_times": ["melt and quench on the learned potential PET-MAD-S 1.6 (with VASP's single points, to correct its pressure), 6 runs (102 atoms): 2,208 to 5,490 s each on 16 vCPUs (AMD EPYC, Intel Xeon).", "r²SCAN+rVV10 relaxation in VASP, 6 runs (102 atoms): 821 to 9,416 s each on 16 vCPUs (AMD EPYC, Intel Xeon).", "r²SCAN response to a field in VASP, 4 runs (102 atoms): 1,290 to 2,453 s each on 16 vCPUs (AMD EPYC, Intel Xeon).", "r²SCAN+rVV10 force constants in VASP, 4 runs (102 atoms): 1,149 to 2,009 s each on 16 vCPUs (AMD EPYC, Intel Xeon).", "r²SCAN+rVV10 elastic constants in VASP, 6 runs (102 atoms): 2,372 to 4,039 s each on 16 vCPUs (AMD EPYC, Intel Xeon).", "HSE06 levels in VASP, 4 runs (102 atoms): 186 to 346 s each on 16 vCPUs (AMD EPYC, Intel Xeon).", "r²SCAN optical spectrum in VASP, 4 runs (102 atoms): 1,228 to 2,368 s each on 16 vCPUs (AMD EPYC)."]}